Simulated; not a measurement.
{"formula": "Ba3Pt2Sb3", "space_group": "Cmcm", "property": "Bader charges", "method": {"name": "r²SCAN+rVV10, with Bader's analysis of the density", "program": "our DFT code", "known_error": "In our tests on over 100 crystals, our DFT code's and VASP's mean charges of an element differed by 0.01 e in the median, and by about 0.3 e at most, in perchlorates, where our DFT code's match a calculation with all the electrons."}, "notes": ["Sites are numbered by element in the order of the structure's list, and are given only where an element's atoms differ by 0.05 e or more.", "A Bader charge is not an oxidation state: in a salt it's usually smaller, and in an alloy it also counts how the atoms share the space.", "Our own script averages the atoms' charges, and gives any maximum of the density on a bond between two like atoms of a non-metal or metalloid to those atoms.", "Electrons between the atoms, as in an electride, count as an atom's unless the density has a maximum there.", "The values leave out spin–orbit coupling."], "values": {"mean_charges_e": {"Ba": 1.3, "Pt": -1.11, "Sb": -0.56}, "charges_of_unlike_sites_e": {"Ba1": 1.26, "Ba2": 1.32, "Sb1": -0.73, "Sb2": -0.47}, "mean_basin_volumes_Å3": {"Ba": 28.1, "Pt": 30.1, "Sb": 35.0}}, "structure": {"cell": {"a": 4.552, "b": 12.467, "c": 17.582}, "sites": [["Ba", "4c", 0, 0.0578, 0.25], ["Ba", "8f", 0, 0.3544, 0.0943], ["Pt", "8f", 0, 0.3572, 0.6259], ["Sb", "4c", 0, 0.7688, 0.25], ["Sb", "8f", 0, 0.0857, 0.0559]], "relaxed_in": "r²SCAN+rVV10", "starting_structure": "a calculated one from the Alexandria database"}, "ground_state": {"method": "r²SCAN+rVV10", "program": "our DFT code", "energy_above_hull_meV_per_atom": 26, "magnetic_order": "none"}, "run_times": {"this_property": ["Our DFT code, r²SCAN+rVV10 single point with Bader charges (16 atoms, 192 k-points): 26 s on 16 vCPUs (AMD EPYC)."]}}